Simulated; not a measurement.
{"material": "amorphous Ti₆₆Al₂₃Hf₁₁ oxide", "family": "amorphous high-κ oxides", "design": {"base": "Ti", "second": "Al", "second_percent": 23, "third": "Hf", "third_percent": 11, "fourth": null, "fourth_percent": 0, "nitrogen": 0}, "nominal_atomic_percent": {"Al": 7.97, "Hf": 3.81, "O": 65.34, "Ti": 22.88}, "method": "One cell of this glass, which learned potentials quenched from the melt and DFT then relaxed. One cell's values scatter about the glass's. Springs kept the hot anions from pairing. So fast a quench leaves more disorder than a real glass has, and the composition may really crystallise or unmix. VASP then calculated the cells in r²SCAN+rVV10 at one k-point, without spin. A cell counts as relaxed if no force is over 0.15 eV/Å. A learned potential proposes how the ions follow a strain or a field, and directions in which it slides are pinned. That can leave one cell's modulus a fifth too high. The moduli are Voigt's averages, an upper bound. Neighbours are counted within 1.32 times the cation's usual distance to its three nearest anions, and their means are over the cations. The mean bond length averages each kind of bond's median. The formation energy is from the elements' crystals and molecules, whose runs had their own cutoff and k-meshes, with no correction. The electrons' responses are plain r²SCAN's. The spectrum is of independent electrons on a finer mesh, with the empty bands raised by HSE06's shift. Tauc's line is fitted where α is 30,000 to 200,000 per cm, and no gap is given where it ends well below the cells' lowest transitions. The index is at 633 nm, from ε∞ in a finite field, with that spectrum's dispersion.", "check_against_measurements": {"summary": "Against measurements on dense films and bulk glasses of oxides and oxynitrides, this method's mean error, and its root-mean-square error in a change, were: density 1% low and 5% (45 cases); Young's modulus 18% low and 21% (29 cases); index 1% high and 3% (34 cases); dielectric constant κ 3% low and 37% (76 cases); Tauc gap 13% low and 23% (31 cases, and 1 with no value). Over amorphous materials of all sorts, they were 1% high and 2% for 50 bond lengths, and 1% high and 13% for 53 coordination numbers. No formation energy or thermal conductivity was compared.", "properties": {"density": {"bar": "met", "least_change_taken_as_resolved": "12%"}, "Young's modulus": {"bar": "missed, with an error in a change of 21% (23% among films), against a bar of 11% and 64% for predicting no change", "least_change_taken_as_resolved": "26%"}, "refractive index": {"bar": "missed, with an error in a change of 4.1% among films, against a bar of 3.5% and 19% for predicting no change", "least_change_taken_as_resolved": "7%"}, "dielectric constant κ": {"bar": "missed, with an error in a change of 37% (45% among films), against a bar of 15% and 90% for predicting no change", "least_change_taken_as_resolved": "57%"}, "Tauc gap": {"bar": "missed, with an error in a change of 23%, against a bar of 9% and 39% for predicting no change", "least_change_taken_as_resolved": "26%"}, "mean bond length": {"bar": "missed, with an error in a change of 2.7% among films, against a bar of 2% and 22% for predicting no change", "least_change_taken_as_resolved": "4%"}, "mean coordination number": {"bar": "missed, with an error in a change of 13% (15% among films), against a bar of 10% and 69% for predicting no change", "least_change_taken_as_resolved": "17%"}}}, "atoms_in_the_cell": {"Al": 8, "Hf": 3, "O": 64, "Ti": 23}, "density_g_per_cm3": 4.35, "youngs_modulus_gpa": 146.081, "mean_coordination": 5.588, "mean_bond_length_angstrom": 1.931, "formation_energy_ev_per_atom": -3.317, "bulk_modulus_gpa": 120.354, "shear_modulus_gpa": 56.284, "failures": [], "structure_from_the_learned_potential": {"cubic_cell_side_angstrom": 10.336, "positions_angstrom": {"Al": [[1.458, 0.327, 8.955], [2.387, 8.919, 3.588], [0.336, 4.947, 10.111], [0.027, 2.901, 7.831], [4.539, 1.929, 5.914], [3.924, 6.659, 3.428], [0.319, 9.605, 0.947], [6.471, 2.829, 3.672]], "Hf": [[10.307, 9.003, 6.109], [9.507, 3.909, 4.644], [0.039, 6.518, 2.906]], "O": [[4.163, 1.63, 7.718], [2.801, 1.142, 10.081], [1.501, 2.066, 8.195], [3.383, 5.974, 0.721], [4.325, 4.0, 8.409], [4.87, 0.348, 2.072], [5.346, 6.732, 2.347], [1.723, 9.21, 10.165], [9.775, 2.539, 3.169], [0.317, 7.175, 6.846], [7.529, 10.208, 7.856], [3.181, 2.936, 5.296], [4.092, 0.182, 5.495], [9.125, 5.928, 9.919], [9.892, 2.651, 6.169], [6.349, 4.551, 3.711], [2.483, 9.883, 7.717], [2.516, 4.915, 6.876], [8.371, 8.258, 6.163], [3.947, 6.034, 5.111], [8.353, 7.164, 1.894], [8.862, 1.995, 8.26], [2.221, 7.23, 3.039], [1.821, 2.773, 1.899], [4.145, 8.611, 3.813], [3.805, 8.309, 0.664], [5.302, 1.745, 4.265], [6.352, 9.222, 5.333], [1.954, 4.019, 9.851], [6.456, 5.215, 0.77], [3.378, 4.826, 3.078], [7.803, 7.306, 8.378], [6.214, 2.315, 9.608], [7.719, 0.445, 0.259], [5.145, 9.292, 7.607], [8.831, 5.155, 3.176], [1.824, 9.085, 5.249], [0.174, 0.848, 10.253], [7.167, 2.07, 2.261], [9.324, 8.964, 10.089], [6.508, 8.048, 0.167], [7.238, 9.932, 3.217], [5.12, 6.1, 9.04], [0.866, 5.007, 4.435], [7.849, 2.471, 4.753], [7.267, 4.495, 8.535], [0.451, 7.948, 1.536], [9.868, 3.441, 0.411], [7.029, 6.919, 4.17], [10.309, 4.644, 8.177], [8.99, 0.224, 5.158], [3.183, 7.264, 7.383], [1.322, 6.538, 9.471], [10.282, 10.076, 7.841], [6.377, 1.732, 6.68], [9.783, 8.108, 4.141], [5.109, 0.118, 9.977], [9.78, 0.265, 2.221], [5.452, 4.325, 6.245], [5.916, 6.782, 6.627], [1.007, 5.493, 1.414], [4.251, 3.371, 0.523], [8.306, 5.089, 6.059], [2.141, 10.019, 2.246]], "Ti": [[1.597, 6.308, 7.676], [7.081, 5.873, 2.433], [6.582, 5.458, 5.44], [7.891, 8.502, 4.326], [8.165, 1.503, 6.472], [8.606, 0.976, 3.37], [2.717, 4.558, 4.888], [5.096, 6.935, 0.413], [3.042, 2.783, 9.124], [8.246, 7.549, 0.001], [3.423, 9.095, 6.596], [6.232, 1.191, 0.812], [5.602, 0.732, 8.321], [2.846, 4.243, 1.382], [3.465, 10.159, 0.882], [0.206, 2.21, 1.43], [8.864, 0.295, 9.158], [5.753, 4.18, 9.645], [6.753, 8.417, 7.113], [4.399, 5.608, 7.266], [8.528, 5.594, 8.09], [2.045, 7.333, 0.663], [5.272, 10.107, 4.014]]}}, "structure_relaxed_by_dft": {"cubic_cell_side_angstrom": 10.316, "positions_angstrom": {"Al": [[1.452, 0.331, 8.928], [2.379, 8.912, 3.574], [0.342, 4.932, 10.097], [0.009, 2.896, 7.817], [4.507, 1.915, 5.891], [3.913, 6.645, 3.424], [0.355, 9.601, 0.975], [6.448, 2.829, 3.657]], "Hf": [[10.29, 8.982, 6.095], [9.498, 3.913, 4.638], [0.044, 6.506, 2.903]], "O": [[4.159, 1.631, 7.694], [2.792, 1.152, 10.043], [1.486, 2.062, 8.168], [3.383, 5.961, 0.726], [4.324, 3.999, 8.408], [4.84, 0.352, 2.075], [5.336, 6.716, 2.342], [1.733, 9.194, 10.135], [9.776, 2.522, 3.183], [0.296, 7.152, 6.837], [7.506, 10.183, 7.86], [3.147, 2.914, 5.281], [4.073, 0.168, 5.48], [9.117, 5.923, 9.897], [9.867, 2.644, 6.154], [6.317, 4.544, 3.699], [2.484, 9.86, 7.703], [2.517, 4.888, 6.878], [8.36, 8.253, 6.151], [3.919, 6.042, 5.111], [8.354, 7.148, 1.907], [8.837, 1.985, 8.244], [2.213, 7.221, 3.019], [1.823, 2.758, 1.898], [4.134, 8.594, 3.794], [3.8, 8.292, 0.661], [5.283, 1.742, 4.251], [6.338, 9.191, 5.325], [1.959, 4.012, 9.845], [6.473, 5.205, 0.766], [3.367, 4.824, 3.085], [7.789, 7.303, 8.371], [6.208, 2.297, 9.56], [7.703, 0.453, 0.265], [5.14, 9.274, 7.604], [8.808, 5.128, 3.168], [1.821, 9.048, 5.238], [0.186, 0.851, 10.24], [7.156, 2.074, 2.251], [9.322, 8.96, 10.078], [6.507, 8.043, 0.194], [7.209, 9.924, 3.214], [5.128, 6.099, 9.026], [0.862, 5.02, 4.433], [7.826, 2.478, 4.733], [7.252, 4.493, 8.506], [0.442, 7.926, 1.519], [9.833, 3.435, 0.414], [7.027, 6.894, 4.169], [10.297, 4.633, 8.172], [8.969, 0.234, 5.157], [3.176, 7.243, 7.374], [1.32, 6.527, 9.451], [10.267, 10.053, 7.831], [6.351, 1.705, 6.647], [9.76, 8.089, 4.139], [5.089, 0.121, 9.966], [9.743, 0.262, 2.213], [5.422, 4.315, 6.23], [5.908, 6.765, 6.607], [1.009, 5.473, 1.414], [4.27, 3.36, 0.536], [8.295, 5.08, 6.045], [2.097, 9.988, 2.216]], "Ti": [[1.587, 6.288, 7.659], [7.078, 5.86, 2.434], [6.575, 5.442, 5.429], [7.87, 8.487, 4.312], [8.154, 1.503, 6.443], [8.575, 0.99, 3.353], [2.71, 4.55, 4.881], [5.085, 6.926, 0.419], [3.031, 2.775, 9.076], [8.245, 7.545, 0.015], [3.429, 9.062, 6.594], [6.209, 1.189, 0.807], [5.616, 0.748, 8.295], [2.854, 4.226, 1.38], [3.469, 10.144, 0.85], [0.202, 2.209, 1.438], [8.855, 0.289, 9.152], [5.761, 4.17, 9.633], [6.748, 8.399, 7.109], [4.398, 5.6, 7.258], [8.524, 5.595, 8.076], [2.042, 7.325, 0.66], [5.259, 10.095, 3.999]]}}, "run_times": ["melt and quench on the learned potential PET-MAD-S 1.6 (with VASP's single points, to correct its pressure), 6 runs (98 to 101 atoms): 3,634 to 3,937 s each on 4 vCPUs (Intel Xeon).", "r²SCAN+rVV10 relaxation in VASP, 6 runs (98 to 101 atoms): 528 to 5,653 s each on 16 vCPUs (AMD EPYC).", "r²SCAN response to a field in VASP, 4 runs (101 atoms): 1,757 to 2,026 s each on 16 vCPUs (AMD EPYC).", "r²SCAN+rVV10 force constants in VASP, 4 runs (101 atoms): 788 to 1,023 s each on 16 vCPUs (AMD EPYC).", "r²SCAN+rVV10 elastic constants in VASP, 5 runs (98 to 101 atoms): 1,145 to 2,844 s each on 16 vCPUs (AMD EPYC).", "HSE06 levels in VASP, 4 runs (101 atoms): 267 to 495 s each on 16 vCPUs (AMD EPYC).", "r²SCAN optical spectrum in VASP, 4 runs (101 atoms): 566 to 852 s each on 16 vCPUs (AMD EPYC).", "r²SCAN+rVV10 elastic constants in VASP, with no result: 3,229 s on 16 vCPUs (AMD EPYC)."]}